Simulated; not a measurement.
{"material": "amorphous Hf₀.₉Mg₀.₁O₁.₉ on InSb", "family": "amorphous insulators on silicon, germanium and other cubic channels", "design": {"channel": "InSb", "host": "Hf", "guest": "Mg", "share": 0.1, "nitrogen": 0}, "what": "one cell of amorphous Hf₀.₉Mg₀.₁O₁.₉", "formula": "Hf32Mg4O68", "method": "Quenched from the melt with the learned potential PET-MAD, which also gave the vibrations, and relaxed with its cell in r²SCAN (our DFT code). The gap with vibrations is from one snapshot, so its difference from the gap at rest is noisy. A gap is at Γ. It passes over one filled level for every 20 anions, and up to as many empty ones that are spread over fewer than ten atoms. The optical permittivity is from r²SCAN in VASP.", "check_against_measurements": {"summary": "This method failed its check, against internal photoemission from one group on 12 channels and photoemission from seven groups on silicon. Between channels, a change in the insulator's conduction edge over the channel's valence edge was 0.68 eV off (root mean square), where 0.5 was allowed and predicting no change gives 0.70. A change of insulator was 0.69 eV off for electrons, against 0.64, and 0.87 for holes, against 0.92. Without silica, both were about twice as far off as predicting no change. Against internal photoemission, the conduction edges of insulators other than silica lay 0.5 eV too low on silicon, on average, and 0.5 eV too high on germanium. Barriers for holes were 0.7 eV too high on average, and Al₂O₃'s and HfO₂'s on silicon 0.9 to 2.3 eV too high. Nine of the alloy channels weren't compared, SiGe among them. The channel's gap, which the barrier for electrons subtracts, is unchecked, as are the density, the permittivity and the bonds.", "properties": {}}, "caveats": ["By our own rule, a cell is partly crystallised if its cations' strongest Bragg peak is over half a perfect crystal's. Glassy ones have 0.15 to 0.4 of it, and some lie between.", "The hybrid's gaps of these glasses can miss those of real films by about 2 eV either way. Silica's is 9.9 eV against a measured 8.9 (Afanas'ev and Stesmans, 2000)."], "quench_ps": 14.4, "partly_crystallised": false, "density_g_cm3": 8.718, "optical_permittivity_zz": 4.069, "gap_ev": {"r2scan": 4.65, "hse06": 5.72, "dielectric_dependent_pbe0": 6.434, "dielectric_dependent_pbe0_with_vibrations": 5.997}, "cations": {"Hf": {"anions_around": 6.594, "median_bond_angstrom": 2.115}, "Mg": {"anions_around": 4.75, "median_bond_angstrom": 2.012}}, "largest_force_left_ev_angstrom": 0.061, "structure_from_learned_potential": {"lattice_angstrom": [[10.978, 0.0, 0.0], [0.0, 10.978, 0.0], [0.0, 0.0, 10.978]], "sites_fractional": [["Hf", 0.4379, 0.8037, 0.2864], ["O", 0.0603, 0.5438, 0.7861], ["O", 0.8747, 0.7571, 0.6576], ["Hf", 0.9648, 0.1684, 0.838], ["O", 0.3472, 0.3637, 0.2101], ["O", 0.1076, 0.2676, 0.5484], ["O", 0.498, 0.1484, 0.9994], ["Mg", 0.1714, 0.6837, 0.7293], ["O", 0.5297, 0.4972, 0.2283], ["O", 0.8508, 0.8086, 0.4165], ["O", 0.0528, 0.7636, 0.8542], ["O", 0.8664, 0.2955, 0.4597], ["O", 0.2699, 0.8624, 0.3705], ["O", 0.4972, 0.5494, 0.7749], ["Hf", 0.2335, 0.5743, 0.464], ["Hf", 0.1956, 0.9987, 0.2462], ["Mg", 0.5218, 0.0692, 0.1596], ["O", 0.8061, 0.4053, 0.2076], ["Hf", 0.9037, 0.6391, 0.8101], ["Hf", 0.5318, 0.047, 0.5383], ["O", 0.0052, 0.7134, 0.1132], ["Hf", 0.3226, 0.5503, 0.1818], ["Hf", 0.6966, 0.5459, 0.2854], ["O", 0.8973, 0.6155, 0.2984], ["O", 0.6902, 0.6575, 0.0776], ["O", 0.5372, 0.7593, 0.9098], ["O", 0.3033, 0.3917, 0.4425], ["Hf", 0.4039, 0.4143, 0.6877], ["O", 0.3732, 0.723, 0.1304], ["O", 0.692, 0.3492, 0.666], ["O", 0.177, 0.1466, 0.357], ["O", 0.0223, 0.9351, 0.2456], ["Hf", 0.3833, 0.8598, 0.0043], ["Hf", 0.8188, 0.3479, 0.0312], ["O", 0.316, 0.2464, 0.6828], ["Mg", 0.1446, 0.7019, 0.9968], ["O", 0.5069, 0.4596, 0.5494], ["O", 0.1672, 0.58, 0.2904], ["Hf", 0.2772, 0.212, 0.5041], ["Hf", 0.7921, 0.9109, 0.7375], ["O", 0.1064, 0.701, 0.5343], ["Hf", 0.0472, 0.4241, 0.6467], ["Hf", 0.4639, 0.3294, 0.0679], ["Hf", 0.0307, 0.2799, 0.3785], ["Mg", 0.1479, 0.2794, 0.0912], ["O", 0.0454, 0.4833, 0.4705], ["Hf", 0.4554, 0.7384, 0.7363], ["O", 0.1624, 0.901, 0.6907], ["O", 0.6852, 0.9278, 0.5948], ["Hf", 0.6908, 0.8352, 0.0114], ["Hf", 0.908, 0.8003, 0.2345], ["Hf", 0.0175, 0.5342, 0.1662], ["Hf", 0.7821, 0.2138, 0.6019], ["O", 0.3043, 0.7474, 0.8588], ["O", 0.6133, 0.7205, 0.3089], ["O", 0.8726, 0.0694, 0.7005], ["O", 0.9679, 0.0036, 0.9327], ["O", 0.0659, 0.3637, 0.223], ["O", 0.2366, 0.4867, 0.6501], ["O", 0.8087, 0.788, 0.8794], ["O", 0.7722, 0.175, 0.1238], ["O", 0.3259, 0.6978, 0.6056], ["O", 0.9785, 0.2439, 0.0093], ["O", 0.6012, 0.7031, 0.6242], ["O", 0.8115, 0.9149, 0.1309], ["O", 0.3325, 0.995, 0.8852], ["O", 0.5483, 0.8973, 0.1092], ["Hf", 0.2762, 0.8737, 0.5589], ["O", 0.1228, 0.1055, 0.1202], ["O", 0.924, 0.1585, 0.2885], ["O", 0.177, 0.5403, 0.0656], ["O", 0.5362, 0.9116, 0.4079], ["O", 0.3771, 0.6387, 0.3566], ["O", 0.6618, 0.3907, 0.3847], ["O", 0.4634, 0.2103, 0.46], ["O", 0.9178, 0.4986, 0.0055], ["O", 0.477, 0.297, 0.8304], ["O", 0.6769, 0.9835, 0.8776], ["O", 0.3362, 0.0423, 0.5282], ["O", 0.7287, 0.5616, 0.8179], ["O", 0.2915, 0.2807, 0.9925], ["O", 0.6916, 0.1342, 0.4523], ["Hf", 0.9315, 0.6481, 0.4965], ["Hf", 0.7457, 0.2404, 0.305], ["O", 0.7845, 0.231, 0.8808], ["O", 0.555, 0.2366, 0.2285], ["O", 0.4275, 0.5043, 0.0153], ["O", 0.1981, 0.8718, 0.0379], ["Hf", 0.9361, 0.0738, 0.1199], ["O", 0.1437, 0.1291, 0.8266], ["Hf", 0.6753, 0.5239, 0.637], ["Hf", 0.3257, 0.1747, 0.8556], ["Hf", 0.6735, 0.7869, 0.4736], ["Hf", 0.4778, 0.3678, 0.3633], ["O", 0.8823, 0.5313, 0.639], ["O", 0.4438, 0.9, 0.6537], ["O", 0.366, 0.9768, 0.1853], ["O", 0.6381, 0.3904, 0.0038], ["Hf", 0.137, 0.9342, 0.8707], ["O", 0.7365, 0.6, 0.4699], ["O", 0.6091, 0.1308, 0.6842], ["Hf", 0.5902, 0.565, 0.9498], ["Hf", 0.6214, 0.1661, 0.8597], ["O", 0.9383, 0.2944, 0.7092]]}, "structure_after_r2scan": {"lattice_angstrom": [[11.055, 0.067, -0.187], [0.067, 11.085, -0.087], [-0.187, -0.087, 10.724]], "sites_fractional": [["Hf", 0.433, 0.7965, 0.3011], ["O", 0.0637, 0.5442, 0.7951], ["O", 0.8654, 0.7532, 0.6565], ["Hf", 0.9673, 0.1688, 0.8321], ["O", 0.3487, 0.3718, 0.2131], ["O", 0.1113, 0.2683, 0.5454], ["O", 0.4922, 0.1495, 0.9993], ["Mg", 0.1739, 0.6758, 0.733], ["O", 0.5322, 0.4946, 0.2228], ["O", 0.8523, 0.8071, 0.4167], ["O", 0.055, 0.7691, 0.8486], ["O", 0.8662, 0.2912, 0.4588], ["O", 0.2643, 0.857, 0.3755], ["O", 0.4962, 0.5477, 0.7729], ["Hf", 0.2336, 0.5734, 0.4678], ["Hf", 0.1952, 0.9898, 0.2361], ["Mg", 0.5154, 0.0707, 0.1628], ["O", 0.8043, 0.4012, 0.2054], ["Hf", 0.904, 0.6329, 0.817], ["Hf", 0.5365, 0.0505, 0.5385], ["O", 0.0017, 0.7137, 0.1097], ["Hf", 0.3232, 0.5519, 0.1774], ["Hf", 0.6965, 0.5488, 0.2813], ["O", 0.8999, 0.6147, 0.2953], ["O", 0.6915, 0.655, 0.0849], ["O", 0.5382, 0.7528, 0.9107], ["O", 0.307, 0.3926, 0.4542], ["Hf", 0.4054, 0.4089, 0.6844], ["O", 0.3827, 0.7225, 0.1342], ["O", 0.6899, 0.3531, 0.6608], ["O", 0.1763, 0.1459, 0.3461], ["O", 0.0221, 0.9345, 0.2478], ["Hf", 0.386, 0.8576, 0.0062], ["Hf", 0.8184, 0.3489, 0.0243], ["O", 0.3142, 0.2449, 0.6825], ["Mg", 0.1409, 0.7089, 0.9995], ["O", 0.5076, 0.4647, 0.5471], ["O", 0.1668, 0.5808, 0.2904], ["Hf", 0.2789, 0.2109, 0.4971], ["Hf", 0.8104, 0.9127, 0.7473], ["O", 0.1013, 0.6904, 0.545], ["Hf", 0.0513, 0.4247, 0.6498], ["Hf", 0.4642, 0.3326, 0.066], ["Hf", 0.0278, 0.2813, 0.3758], ["Mg", 0.1434, 0.2675, 0.0903], ["O", 0.0431, 0.478, 0.4686], ["Hf", 0.4568, 0.7348, 0.7323], ["O", 0.1577, 0.9186, 0.6874], ["O", 0.6884, 0.93, 0.6067], ["Hf", 0.6894, 0.8307, 0.0097], ["Hf", 0.9097, 0.8016, 0.2359], ["Hf", 0.0216, 0.5365, 0.1642], ["Hf", 0.7818, 0.2172, 0.6028], ["O", 0.3046, 0.7526, 0.8572], ["O", 0.6077, 0.7182, 0.3146], ["O", 0.8754, 0.0728, 0.6908], ["O", 0.959, 0.9993, 0.9156], ["O", 0.065, 0.3645, 0.2182], ["O", 0.2404, 0.4915, 0.6591], ["O", 0.8136, 0.784, 0.8858], ["O", 0.7641, 0.1733, 0.1091], ["O", 0.3225, 0.7029, 0.6012], ["O", 0.9726, 0.2398, 0.01], ["O", 0.5981, 0.7021, 0.6208], ["O", 0.8102, 0.915, 0.1321], ["O", 0.3264, 0.9961, 0.8958], ["O", 0.5511, 0.9132, 0.0895], ["Hf", 0.2775, 0.883, 0.5656], ["O", 0.1162, 0.094, 0.1077], ["O", 0.9208, 0.1601, 0.2802], ["O", 0.1759, 0.5477, 0.0605], ["O", 0.5397, 0.9098, 0.4133], ["O", 0.3766, 0.6305, 0.3601], ["O", 0.6647, 0.3941, 0.3858], ["O", 0.4639, 0.2138, 0.4587], ["O", 0.9146, 0.4987, 0.998], ["O", 0.4738, 0.2993, 0.8374], ["O", 0.6868, 0.9825, 0.8784], ["O", 0.3433, 0.0444, 0.5253], ["O", 0.7273, 0.5622, 0.82], ["O", 0.2881, 0.281, 0.9962], ["O", 0.6896, 0.1353, 0.4499], ["Hf", 0.9302, 0.6444, 0.4974], ["Hf", 0.7422, 0.2432, 0.3001], ["O", 0.7845, 0.2337, 0.8667], ["O", 0.5553, 0.2393, 0.2275], ["O", 0.4246, 0.5046, 0.0106], ["O", 0.2, 0.8715, 0.0492], ["Hf", 0.9282, 0.0703, 0.1158], ["O", 0.1438, 0.1324, 0.8328], ["Hf", 0.676, 0.5246, 0.6335], ["Hf", 0.3276, 0.174, 0.8587], ["Hf", 0.6803, 0.7897, 0.4816], ["Hf", 0.4806, 0.373, 0.368], ["O", 0.8854, 0.5288, 0.6429], ["O", 0.4436, 0.8999, 0.6623], ["O", 0.3719, 0.968, 0.1971], ["O", 0.637, 0.3889, 0.0006], ["Hf", 0.1376, 0.9381, 0.872], ["O", 0.7399, 0.6011, 0.4693], ["O", 0.606, 0.1367, 0.6896], ["Hf", 0.588, 0.5619, 0.9502], ["Hf", 0.6258, 0.1599, 0.8701], ["O", 0.9435, 0.2988, 0.709]]}, "run_times": ["r²SCAN and HSE06 on the channel's crystal in our DFT code (8 atoms): 59 s on 16 vCPUs (AMD EPYC).", "melt, quench and vibrations of the glass with PET-MAD, 6 runs (104 atoms): 1,799 to 2,653 s each on 4 vCPUs (AMD EPYC).", "r²SCAN relaxation of the glass in our DFT code, 6 runs (104 atoms): 200 to 712 s each on 16 vCPUs (AMD EPYC).", "levels of the glass in our DFT code, once with HSE06 and twice with dielectric-dependent PBE0, 6 runs (104 atoms): 451 to 629 s each on 16 vCPUs (AMD EPYC).", "melt and quench of the insulator on the channel with PET-MAD, 10 runs (277 atoms): 995 to 1,517 s each on 16 vCPUs (AMD EPYC).", "r²SCAN relaxation of the stack in our DFT code, 10 runs (277 atoms): 444 to 1,409 s each on 16 vCPUs (AMD EPYC, Intel Xeon)."]}